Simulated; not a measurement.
{"material": "amorphous Al₈₇Si₁₃ oxide", "family": "amorphous high-κ oxides", "design": {"base": "Al", "second": "Si", "second_percent": 13, "third": null, "third_percent": 0, "fourth": null, "fourth_percent": 0, "nitrogen": 0}, "nominal_atomic_percent": {"Al": 33.92, "O": 61.01, "Si": 5.07}, "method": "One cell of this glass, which learned potentials quenched from the melt and DFT then relaxed. One cell's values scatter about the glass's. Springs kept the hot anions from pairing. So fast a quench leaves more disorder than a real glass has, and the composition may really crystallise or unmix. VASP then calculated the cells in r²SCAN+rVV10 at one k-point, without spin. A cell counts as relaxed if no force is over 0.15 eV/Å. A learned potential proposes how the ions follow a strain or a field, and directions in which it slides are pinned. That can leave one cell's modulus a fifth too high. The moduli are Voigt's averages, an upper bound. Neighbours are counted within 1.32 times the cation's usual distance to its three nearest anions, and their means are over the cations. The mean bond length averages each kind of bond's median. The formation energy is from the elements' crystals and molecules, whose runs had their own cutoff and k-meshes, with no correction. The electrons' responses are plain r²SCAN's. The spectrum is of independent electrons on a finer mesh, with the empty bands raised by HSE06's shift. Tauc's line is fitted where α is 30,000 to 200,000 per cm, and no gap is given where it ends well below the cells' lowest transitions. The index is at 633 nm, from ε∞ in a finite field, with that spectrum's dispersion.", "check_against_measurements": {"summary": "Against measurements on dense films and bulk glasses of oxides and oxynitrides, this method's mean error, and its root-mean-square error in a change, were: density 1% low and 5% (45 cases); Young's modulus 18% low and 21% (29 cases); index 1% high and 3% (34 cases); dielectric constant κ 3% low and 37% (76 cases); Tauc gap 13% low and 23% (31 cases, and 1 with no value). Over amorphous materials of all sorts, they were 1% high and 2% for 50 bond lengths, and 1% high and 13% for 53 coordination numbers. No formation energy or thermal conductivity was compared.", "properties": {"density": {"bar": "met", "least_change_taken_as_resolved": "12%"}, "Young's modulus": {"bar": "missed, with an error in a change of 21% (23% among films), against a bar of 11% and 64% for predicting no change", "least_change_taken_as_resolved": "26%"}, "refractive index": {"bar": "missed, with an error in a change of 4.1% among films, against a bar of 3.5% and 19% for predicting no change", "least_change_taken_as_resolved": "7%"}, "dielectric constant κ": {"bar": "missed, with an error in a change of 37% (45% among films), against a bar of 15% and 90% for predicting no change", "least_change_taken_as_resolved": "57%"}, "Tauc gap": {"bar": "missed, with an error in a change of 23%, against a bar of 9% and 39% for predicting no change", "least_change_taken_as_resolved": "26%"}, "mean bond length": {"bar": "missed, with an error in a change of 2.7% among films, against a bar of 2% and 22% for predicting no change", "least_change_taken_as_resolved": "4%"}, "mean coordination number": {"bar": "missed, with an error in a change of 13% (15% among films), against a bar of 10% and 69% for predicting no change", "least_change_taken_as_resolved": "17%"}}}, "atoms_in_the_cell": {"Al": 34, "O": 61, "Si": 5}, "density_g_per_cm3": 3.144, "youngs_modulus_gpa": 159.579, "mean_coordination": 4.692, "mean_bond_length_angstrom": 1.81, "formation_energy_ev_per_atom": -3.179, "static_dielectric_constant": 7.859, "refractive_index": 1.664, "tauc_gap_ev": 5.775, "bulk_modulus_gpa": 123.509, "shear_modulus_gpa": 62.109, "electronic_dielectric_constant": 2.729, "hse06_gap_between_levels_at_gamma_ev": 5.702, "failures": [], "structure_from_the_learned_potential": {"cubic_cell_side_angstrom": 10.249, "positions_angstrom": {"Al": [[3.817, 3.725, 1.095], [3.971, 8.421, 6.378], [5.103, 4.143, 3.515], [5.295, 10.083, 8.999], [9.708, 3.19, 6.112], [2.004, 5.115, 3.193], [1.28, 8.228, 7.457], [2.751, 1.979, 9.252], [8.601, 1.844, 0.581], [0.213, 10.103, 9.061], [1.36, 1.038, 1.241], [10.053, 6.685, 9.154], [7.599, 5.916, 7.244], [5.245, 8.027, 3.942], [7.915, 4.557, 4.743], [4.44, 4.788, 8.499], [4.412, 1.969, 6.87], [1.867, 1.881, 4.376], [7.016, 8.767, 7.211], [4.9, 5.431, 5.901], [2.857, 8.599, 1.916], [1.49, 4.83, 8.138], [2.471, 4.099, 5.693], [6.863, 4.663, 0.837], [7.526, 7.552, 9.985], [8.436, 7.719, 4.536], [9.298, 6.142, 2.366], [4.306, 1.18, 1.753], [4.797, 6.301, 1.275], [5.913, 2.508, 9.417], [9.44, 1.628, 3.596], [9.772, 10.154, 5.795], [7.387, 10.105, 2.925], [10.164, 4.256, 0.819]], "O": [[4.041, 6.236, 9.654], [3.016, 8.159, 8.044], [3.863, 0.979, 8.264], [6.43, 6.412, 0.408], [4.411, 7.681, 2.401], [3.793, 4.773, 4.516], [2.855, 2.316, 0.825], [4.374, 9.353, 4.781], [5.315, 9.204, 7.244], [0.124, 9.84, 1.001], [0.923, 6.472, 7.7], [5.261, 1.169, 0.196], [5.154, 4.073, 10.201], [1.809, 8.574, 3.279], [5.427, 1.419, 5.537], [1.665, 3.635, 4.107], [10.203, 2.538, 0.79], [8.326, 6.467, 8.724], [5.153, 3.206, 7.902], [7.408, 3.055, 10.241], [0.37, 5.025, 9.578], [3.395, 1.244, 3.713], [2.946, 2.398, 5.98], [6.937, 8.486, 3.841], [8.212, 10.072, 6.854], [8.909, 3.165, 4.402], [8.788, 2.316, 7.295], [8.695, 0.098, 4.242], [0.588, 5.271, 2.113], [0.287, 1.517, 5.321], [2.339, 7.757, 0.474], [0.847, 1.389, 2.928], [3.389, 5.12, 6.96], [5.856, 5.637, 7.458], [5.632, 0.414, 2.969], [9.226, 7.292, 0.591], [4.775, 2.871, 2.357], [7.664, 7.441, 6.231], [8.539, 4.74, 6.37], [0.571, 9.942, 7.256], [8.889, 0.752, 9.348], [5.862, 5.164, 2.306], [7.056, 8.856, 8.964], [0.26, 8.373, 8.995], [8.415, 6.011, 3.914], [6.541, 1.156, 8.338], [3.28, 5.189, 1.863], [6.177, 4.445, 4.905], [2.951, 0.025, 1.51], [4.605, 8.803, 9.995], [1.428, 0.94, 9.607], [7.801, 9.177, 1.398], [0.947, 3.952, 6.709], [4.816, 7.107, 5.397], [1.456, 6.25, 4.427], [8.197, 1.397, 2.228], [2.738, 3.768, 8.964], [2.222, 8.312, 5.868], [10.082, 8.339, 5.249], [8.544, 4.854, 1.372], [9.497, 7.886, 2.885]], "Si": [[3.462, 7.777, 9.562], [9.353, 8.713, 1.481], [1.323, 7.835, 4.587], [4.728, 0.626, 4.352], [8.091, 1.071, 7.927]]}}, "structure_relaxed_by_dft": {"cubic_cell_side_angstrom": 10.241, "positions_angstrom": {"Al": [[3.812, 3.725, 1.091], [3.962, 8.421, 6.376], [5.1, 4.138, 3.515], [5.288, 10.076, 8.987], [9.699, 3.19, 6.107], [2.008, 5.113, 3.192], [1.273, 8.226, 7.452], [2.749, 1.978, 9.24], [8.598, 1.843, 0.578], [0.211, 10.092, 9.068], [1.365, 1.042, 1.235], [10.045, 6.674, 9.142], [7.59, 5.909, 7.239], [5.234, 8.023, 3.944], [7.909, 4.55, 4.736], [4.439, 4.786, 8.499], [4.411, 1.967, 6.863], [1.861, 1.875, 4.368], [7.007, 8.762, 7.204], [4.886, 5.428, 5.903], [2.852, 8.592, 1.915], [1.503, 4.832, 8.125], [2.465, 4.09, 5.683], [6.864, 4.662, 0.836], [7.523, 7.552, 9.982], [8.424, 7.711, 4.533], [9.299, 6.138, 2.364], [4.298, 1.18, 1.753], [4.804, 6.297, 1.284], [5.906, 2.506, 9.41], [9.431, 1.62, 3.595], [9.759, 10.146, 5.794], [7.378, 10.096, 2.92], [10.164, 4.252, 0.815]], "O": [[4.038, 6.228, 9.647], [3.011, 8.154, 8.036], [3.86, 0.976, 8.252], [6.425, 6.409, 0.41], [4.404, 7.68, 2.403], [3.787, 4.765, 4.518], [2.843, 2.318, 0.829], [4.374, 9.353, 4.783], [5.307, 9.2, 7.241], [0.127, 9.834, 0.988], [0.927, 6.47, 7.688], [5.245, 1.171, 0.191], [5.154, 4.073, 10.196], [1.805, 8.57, 3.276], [5.432, 1.428, 5.533], [1.664, 3.628, 4.096], [10.199, 2.534, 0.785], [8.318, 6.457, 8.718], [5.148, 3.203, 7.899], [7.405, 3.053, 10.232], [0.378, 5.018, 9.564], [3.388, 1.243, 3.703], [2.946, 2.39, 5.97], [6.927, 8.475, 3.834], [8.202, 10.065, 6.844], [8.896, 3.155, 4.396], [8.785, 2.319, 7.294], [8.685, 0.09, 4.24], [0.597, 5.268, 2.106], [0.281, 1.517, 5.316], [2.334, 7.751, 0.474], [0.842, 1.379, 2.922], [3.379, 5.111, 6.96], [5.848, 5.629, 7.458], [5.628, 0.415, 2.963], [9.223, 7.278, 0.593], [4.769, 2.87, 2.356], [7.652, 7.433, 6.225], [8.533, 4.735, 6.363], [0.563, 9.937, 7.255], [8.881, 0.753, 9.344], [5.867, 5.155, 2.31], [7.055, 8.852, 8.956], [0.254, 8.363, 8.991], [8.419, 6.003, 3.913], [6.532, 1.153, 8.332], [3.289, 5.19, 1.872], [6.17, 4.45, 4.907], [2.949, 0.024, 1.509], [4.608, 8.793, 9.983], [1.434, 0.935, 9.597], [7.794, 9.166, 1.39], [0.946, 3.951, 6.698], [4.798, 7.101, 5.395], [1.461, 6.244, 4.43], [8.196, 1.392, 2.224], [2.74, 3.764, 8.961], [2.218, 8.321, 5.862], [10.067, 8.327, 5.251], [8.544, 4.848, 1.372], [9.492, 7.882, 2.888]], "Si": [[3.46, 7.77, 9.554], [9.352, 8.704, 1.479], [1.316, 7.831, 4.588], [4.725, 0.634, 4.347], [8.084, 1.071, 7.92]]}}, "run_times": ["melt and quench on the learned potential PET-MAD-S 1.6, 6 runs (100 atoms): 3,841 to 6,827 s each on 4 vCPUs (AMD EPYC, Intel Xeon).", "r²SCAN+rVV10 relaxation in VASP, 6 runs (100 atoms): 199 to 306 s each on 16 vCPUs (AMD EPYC, Intel Xeon).", "r²SCAN response to a field in VASP, 4 runs (100 atoms): 423 to 1,139 s each on 16 vCPUs (AMD EPYC, Intel Xeon).", "r²SCAN+rVV10 force constants in VASP, 4 runs (100 atoms): 353 to 454 s each on 16 vCPUs (AMD EPYC, Intel Xeon).", "r²SCAN+rVV10 elastic constants in VASP, 6 runs (100 atoms): 523 to 879 s each on 16 vCPUs (AMD EPYC, Intel Xeon).", "HSE06 levels in VASP, 4 runs (100 atoms): 69 to 143 s each on 16 vCPUs (AMD EPYC, Intel Xeon).", "r²SCAN optical spectrum in VASP, 4 runs (100 atoms): 275 to 528 s each on 16 vCPUs (AMD EPYC, Intel Xeon)."]}